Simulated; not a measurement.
{"formula": "Zr2FeGa3", "space_group": "P6_3/mmc", "property": "Bader charges", "method": {"name": "r²SCAN, with Bader's analysis of the density", "program": "our DFT code", "known_error": "In our tests on over 100 crystals, our DFT code's and VASP's mean charges of an element differed by 0.01 e in the median, and by about 0.3 e at most, in perchlorates, where our DFT code's match a calculation with all the electrons."}, "notes": ["A Bader charge is not an oxidation state: in a salt it's usually smaller, and in an alloy it also counts how the atoms share the space.", "Our own script averages the atoms' charges, and gives any maximum of the density on a bond between two like atoms of a non-metal or metalloid to those atoms.", "Electrons between the atoms, as in an electride, count as an atom's unless the density has a maximum there.", "The remaining notes are on the crystal's structure and ground state.", "r²SCAN puts the magnetic metals Cr, Fe and Co too low in energy beside many of their compounds, so one that has been made can seem unstable, most of all where that element is among its competing phases.", "r²SCAN can give a metal moments that are too large, or that the real one lacks, and can choose the wrong order."], "caution": "The crystal's structure or ground state is in some doubt; see the notes after the results.", "values": {"mean_charges_e": {"Zr": 1.18, "Fe": -0.42, "Ga": -0.64}, "mean_basin_volumes_Å3": {"Zr": 16.0, "Fe": 15.4, "Ga": 17.2}}, "structure": {"cell": {"a": 5.222, "c": 8.373}, "sites": [["Zr", "4f", "1/3", "2/3", 0.0595], ["Fe", "2a", 0, 0, 0], ["Ga", "6h", 0.8318, 0.6636, 0.25]], "relaxed_in": "r²SCAN", "starting_structure": "a calculated one from the Alexandria database"}, "ground_state": {"method": "r²SCAN", "program": "our DFT code", "energy_above_hull_meV_per_atom": 57, "magnetic_order": "antiferromagnetic"}, "notes_on_the_results": {"notes": ["The remaining notes are on the crystal's structure and ground state.", "A non-collinear magnetic order, of which none was calculated, is likely to be lower.", "In its magnetic order, a distortion strains the crystal by up to 0.3%, which is averaged out in the structure that is given."]}, "run_times": {"this_property": ["Our DFT code, r²SCAN single point with Bader charges (24 atoms, 224 k-points, spin-polarised): 1.9 min on 16 vCPUs (Intel Xeon)."]}}